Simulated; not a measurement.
{"formula": "C5H8N6OS2", "space_group": "P-1", "property": "relaxed structure and formation energy", "method": {"name": "r²SCAN+rVV10", "program": "dft", "known_error": "On molecular and organic crystals with hydrogen in our tests, none with a Hubbard U, it put 14 formation energies 0.1 eV per atom below their measured enthalpies, and made volumes 5% too small, on average. Its competing phases and elements may have used any of our builds. Put on one zero, their energies agreed within 0.13 meV per atom in nine of ten, but about one magnetic run in fifty ended in another state."}, "notes": ["The hull is built from a list of measured and predicted phases of these elements, in the same method. Most of those were relaxed by a learned potential and then loosely by DFT, which in a few left the potential's cell as it was.", "The formation energy leaves out zero-point energy, which matters with so much hydrogen, and in our tests those of compounds rich in N–H bonds lay 0.06 to 0.19 eV per atom below their measured enthalpies.", "The cohesive energy is relative to free atoms, and not to free molecules.", "An organic compound can lie far above the hull and still keep, since its bonds change only over high barriers.", "The groups are judged by their atoms' distances, and leave out bonds to metals.", "A label such as C1 counts that element's sites, in the structure's order.", "The formation energy is relative to graphite, H₂ molecules, O₂ molecules, N₂ molecules and orthorhombic S₈.", "Our list of phases has no other structure of this formula, so none was compared.", "In a crystal of molecules, the gap in r²SCAN+rVV10 was typically 35 to 45% narrower than by G₀W₀ in our tests."], "structure": {"cell": {"a": 4.608, "b": 7.055, "c": 14.679, "alpha": 97.95, "beta": 91.83, "gamma": 98.35}, "sites": [["C", "2i", 0.0157, 0.2695, 0.1469], ["C", "2i", 0.2139, 0.8061, 0.3082], ["C", "2i", 0.2331, 0.9832, 0.1674], ["C", "2i", 0.3113, 0.8328, 0.2167], ["C", "2i", 0.4295, 0.7221, 0.5148], ["H", "2i", -0.0175, 0.1074, 0.2606], ["H", "2i", 0.0656, 0.7867, 0.9238], ["H", "2i", 0.073, 0.549, 0.4382], ["H", "2i", 0.1468, 0.6515, 0.8192], ["H", "2i", 0.2206, 0.3688, 0.145], ["H", "2i", 0.1837, 0.1196, 0.437], ["H", "2i", 0.2289, 0.161, 0.5571], ["H", "2i", 0.4818, 0.5949, 0.321], ["O", "2i", 0.0233, 0.8954, 0.3434], ["N", "2i", 0.058, 0.112, 0.1969], ["N", "2i", 0.2581, 0.6499, 0.438], ["N", "2i", 0.3105, 0.1774, 0.4945], ["N", "2i", 0.347, 0.6829, 0.3526], ["N", "2i", 0.3551, 0.9803, 0.0859], ["N", "2i", 0.4839, 0.7219, 0.1711], ["S", "2i", 0.3027, 0.6835, 0.6195], ["S", "2i", 0.4557, 0.1995, 0.926]], "relaxed_in": "r²SCAN+rVV10", "before_relaxation": {"source": "a measured one from the Crystallography Open Database", "space_group": "P-1", "cell": {"a": 4.66, "b": 7.288, "c": 14.868, "alpha": 95.28, "beta": 91.97, "gamma": 97.21}, "sites": [["C", "2i", 0.0266, 0.2723, 0.1452], ["C", "2i", 0.217, 0.8168, 0.3128], ["C", "2i", 0.2377, 0.9908, 0.1698], ["C", "2i", 0.3116, 0.8434, 0.2212], ["C", "2i", 0.4206, 0.7177, 0.516], ["H", "2i", 0.005, 0.123, 0.2499], ["H", "2i", 0.0425, 0.7755, 0.915], ["H", "2i", 0.111, 0.569, 0.4408], ["H", "2i", 0.1133, 0.6575, 0.8269], ["H", "2i", 0.2067, 0.3514, 0.1428], ["H", "2i", 0.224, 0.141, 0.4443], ["H", "2i", 0.272, 0.162, 0.5459], ["H", "2i", 0.454, 0.621, 0.328], ["O", "2i", 0.0361, 0.9055, 0.3479], ["N", "2i", 0.0704, 0.1197, 0.1975], ["N", "2i", 0.2572, 0.6526, 0.4406], ["N", "2i", 0.3273, 0.183, 0.493], ["N", "2i", 0.3474, 0.6918, 0.356], ["N", "2i", 0.355, 0.9849, 0.0891], ["N", "2i", 0.4774, 0.7322, 0.1786], ["S", "2i", 0.2925, 0.6704, 0.6182], ["S", "2i", 0.462, 0.1923, 0.9193]]}}, "values": {"formation_energy_eV_per_atom": -0.135, "energy_above_hull_meV_per_atom": 181, "cohesive_energy_eV_per_atom": 4.45, "band_gap_eV": 2.27, "gap_is_direct": false, "least_direct_gap_eV": 2.31, "density_g_per_cm3": 1.65, "volume_Å3_per_atom": 10.61, "magnetic_order": "none", "covalent_groups_of_non_metals_per_formula_unit": {"C5H8N6OS2": 1}, "dimensions_of_bonding": 0, "is_polar": false, "nearest_neighbours_Å": {"H–N": 1.01, "C–H": 1.09, "C–O": 1.24, "C–N": 1.32, "N–S": 1.62, "C–S": 1.7}, "neighbours": {"C1": "3 H at 1.09 Å and 1 N at 1.45 Å", "C2": "1 O at 1.24 Å, 1 N at 1.36 Å and 1 C at 1.46 Å", "C3": "2 N at 1.34 Å and 1 C at 1.44 Å", "C4": "1 N at 1.33 Å and 2 C at 1.44 and 1.46 Å", "C5": "2 N at 1.32 and 1.35 Å (118° apart) and 1 S at 1.70 Å", "H1": "1 N at 1.01 Å, facing 1 O at 2.08 Å (N–H···O 127°)", "H2, H4 and H5": "1 C at 1.09 Å", "H3": "1 N at 1.03 Å, facing 1 S at 2.26 Å (N–H···S 158°)", "H6 and H7": "1 N at 1.01 to 1.02 Å, facing 1 O at 1.94 to 1.98 Å (N–H···O 151 to 165°)", "H8": "1 N at 1.02 Å, facing 1 S at 2.57 Å (N–H···S 129°)", "O": "1 C at 1.24 Å", "N1": "1 H at 1.01 Å and 2 C at 1.34 and 1.45 Å (C–N–C 122°)", "N2 and N4": "1 H at 1.02 to 1.03 Å, 1 C at 1.35 to 1.36 Å and 1 N at 1.37 Å (C–N–N 119 to 121°)", "N3": "2 H at 1.01 and 1.02 Å (119° apart) and 1 C at 1.32 Å", "N5 and N6": "1 C at 1.33 to 1.34 Å and 1 S at 1.62 to 1.63 Å (C–N–S 107 to 108°)", "S1": "1 C at 1.70 Å", "S2": "2 N at 1.62 and 1.63 Å (99° apart)"}, "lowest_mixture_of_other_formulas": [{"formula": "(NH4)2S5", "space_group": "P2_1/c", "share_of_atoms": 0.273, "formation_energy_eV_per_atom": -0.3, "structure_is_from": "the Materials Project"}, {"formula": "NH4CH2O2N", "space_group": "Ibam", "share_of_atoms": 0.25, "formation_energy_eV_per_atom": -0.731, "structure_is_from": "the Materials Project"}, {"formula": "C3H6N6", "space_group": "P2_1/c", "share_of_atoms": 0.204, "formation_energy_eV_per_atom": -0.23}, {"formula": "C", "share_of_atoms": 0.164}, {"formula": "N2", "space_group": "P4_2/mnm", "share_of_atoms": 0.109, "formation_energy_eV_per_atom": -0.047, "structure_is_from": "the Materials Project"}], "energy_above_that_mixture_meV_per_atom": 181}, "measured": ["Measured at an unlisted temperature: a = 4.660 Å, b = 7.288 Å, c = 14.868 Å, α = 95.28°, β = 91.97° and γ = 97.21° (Fonari et al., Acta Crystallographica C, 2003; COD 2013428). The relaxed volume is 6.3% smaller. In the measured cell, the relaxed fractional coordinates put every atom but H within 0.14 Å of its measured place, and every H within 0.27 Å. A measured place of H is often rough, above all where it was found with X-rays, which hardly see H and put it too near the atom that it is bonded to.", "Measured: volume 11.32 Å³/atom (293 K, diffraction)."], "notes_on_the_results": {"notes": ["DFT reaches this structure both by itself and after a learned potential has taken the relaxation's first steps. No distortion of lower symmetry was looked for, except any that an order of spins or orbitals brings, so the crystal may be unstable against one.", "Its volume ends 6% smaller than in the measured structure from which it began. The calculation leaves out thermal and zero-point expansion.", "The strongest bonds, judged by their lengths, form separate C₅H₈ON₆S₂ groups, and the shortest contact between those is H–O at 1.94 Å. Between atoms other than H it is O–N at 2.91 Å.", "The relaxed crystal is itself among the listed phases, and the Materials Project or the COD lists a sample in its space group.", "No moments survive from a start with parallel spins.", "The band gap is indirect, from a point near k = (0.2, 0.3, 0.29) to Γ. The least direct gap lies at the zone-boundary point k = (0, 0.5, −0.5). Here k is in the reciprocal axes of the conventional cell."]}, "run_times": {"relaxation_and_ground_state": ["The learned potential PET-MAD, first guess at the structure, which DFT may not use (44 atoms): 38 s on 4 vCPUs (AMD EPYC).", "r²SCAN+rVV10 single point, 2 runs (44 atoms, 24 k-points, spin-polarised): 11 to 13 s each on 16 vCPUs (AMD EPYC).", "r²SCAN+rVV10 relaxation, 3 runs (44 atoms): from 23 s (96 k-points, 2 steps) to 43 s (24 k-points, 16 steps) on 16 vCPUs (AMD EPYC), summing to 91 s.", "r²SCAN+rVV10 single point with band energies, 3 runs (44 atoms, 24 k-points): from 9 s (bands at 15 k-points) to 20 s (bands at 45 k-points) on 16 vCPUs (AMD EPYC), summing to 49 s.", "Together these used 46 vCPU-minutes."]}}